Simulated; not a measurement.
{"formula": "BaSr7Ti8O24", "space_group": "Pm-3m", "property": "spin–orbit splittings at the band edges", "method": {"name": "r²SCAN with spin–orbit coupling", "program": "dft", "known_error": "In our tests on 11 semiconductors with no atom heavier than tellurium, r²SCAN's split-off energies were typically 5% under the measured ones (in Carrier and Wei, arXiv:cond-mat/0403409), while its gaps are usually too narrow, and its spin splittings have had only one test against measurement (Sakano et al., arXiv:1205.3005)."}, "notes": ["The bands, and so the gap, were made self-consistent with spin–orbit coupling, with no atom moved.", "The crystal has an inversion, which with time reversal keeps every level twofold, so no band's spins are split.", "But for a few atoms, the crystal's cell is nearly 8 copies of a smaller one. The smaller cell's bands and phonon branches are folded into this one's zone, so a gap may be direct, or a state or mode lie at Γ, only by that folding.", "The remaining notes are on the crystal's structure and ground state.", "The gap in r²SCAN is typically 20 to 30% too narrow, by our tests."], "structure": {"cell": {"a": 7.836}, "sites": [["Ba", "1a", 0, 0, 0], ["Sr", "1b", 0.5, 0.5, 0.5], ["Sr", "3c", 0, 0.5, 0.5], ["Sr", "3d", 0.5, 0, 0], ["Ti", "8g", 0.2513, 0.2513, 0.2513], ["O", "12i", 0, 0.2532, 0.2532], ["O", "12j", 0.5, 0.2513, 0.2513]], "relaxed_in": "r²SCAN", "starting_structure": "a calculated one from the Materials Project"}, "values": {"r²SCAN_gap_without_the_coupling_eV": 2.25, "r²SCAN_gap_with_the_coupling_eV": 2.23, "valence_top_at": "Γ", "conduction_bottom_at": "Γ", "valence_spin_splitting_meV": 0, "valence_spin_splitting_coefficient_α_eV_Å": 0, "conduction_spin_splitting_meV": 0, "conduction_spin_splitting_coefficient_α_eV_Å": 0}, "ground_state": {"method": "r²SCAN", "program": "dft", "energy_above_hull_meV_per_atom": 3, "magnetic_order": "none"}, "notes_on_the_results": {"notes": ["Without the coupling, the valence edge at Γ is a threefold level. With it, the second pair of levels there lies under 1 meV lower than the first, and the third 18 meV lower. The closest fit to one threefold level has a split-off energy of 18 meV. That doesn't count as a value, since without the coupling another level lies only 69 meV beyond it, and may be among those pairs.", "Without the coupling, the conduction edge at Γ is a threefold level. With it, the second pair of levels there lies under 1 meV higher than the first, and the third 30 meV higher. The closest fit to one threefold level has a split-off energy of 30 meV, with the reverse of the coupling's sign in p orbitals. That doesn't count as a value, since without the coupling another level lies only 130 meV beyond it, and may be among those pairs."]}, "run_times": {"this_property": ["r²SCAN+SOC single point with band energies (40 atoms, 3×3×3 k-mesh, with a search for the band edges over many further k-points): 25 s on 16 vCPUs (AMD EPYC)."]}}